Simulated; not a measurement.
{"formula": "Ti2CTe", "space_group": "R3m", "property": "optical response and colour of a metal", "method": {"name": "r²SCAN", "program": "dft", "known_error": "In our tests on 21 metals, its reflectance near 633 nm missed the measured one by 4 percentage points in the median, but by 19 to 28 in copper, TiN and AuAl₂, and in an earlier test by 38 in VN."}, "notes": ["The spectrum is that of independent particles, without local fields or spin–orbit coupling. The free electrons' damping isn't calculated, but taken as 0.1 eV. The transitions between bands are smeared by 0.1 eV, and their lifetimes, which would smooth peaks and dips, are left out.", "A reflectance is a flat surface's at normal incidence, and the colour is that of its mirror reflection in daylight. They and ε are means over polarisations. The film is free-standing and has that mean ε, and the sunlight is AM1.5G. The sphere is far smaller than the wavelength, and a value for a range is a mean over photon energy. The dip is the lowest clear local minimum from 390 to 750 nm, and its place is only rough.", "The lowest plasmon is taken as the first energy at which ε₁ rises through zero with an ε₂ under 2, or under 5 if that zero is sharp. The strongest peak of energy loss can lie far higher. Over 8 eV ε₁ often grazes zero, so the plasmon can be many eV wide, and another zero could have counted. Its energy hasn't been tested against measurement."], "caution": "The crystal's structure or ground state is in some doubt; see the notes after the results.", "structure": {"cell": {"a": 3.338, "c": 18.777}, "sites": [["Ti", "3a", 0, 0, 0], ["Ti", "3a", 0, 0, 0.2208], ["C", "3a", 0, 0, 0.607], ["Te", "3a", 0, 0, 0.7755]], "relaxed_in": "r²SCAN", "starting_structure": "a calculated one from the Alexandria database"}, "values": {"unscreened_plasma_energy_of_free_electrons_eV": 2.89, "least_unscreened_plasma_energy_over_polarisations_eV": 2.57, "polarisation_of_plasmon_and_onset": "across c", "lowest_plasmon_eV": 20.31, "interband_onset_eV": null, "reflectance_percent": {"450 nm": 42, "550 nm": 45, "633 nm": 46, "650 nm": 47}, "permittivity_at_633_nm": {"ε1": 4.2, "ε2": 16}, "dip_in_reflectance": {"wavelength_nm": 400, "reflectance_percent": 40}, "interband_ε2": {"0.5 eV": 54, "0.75 eV": 45, "1 eV": 33, "1.25 eV": 24, "1.5 eV": 23, "2 eV": 16, "3 eV": 12, "5 eV": 13}, "colour_CIELAB": {"L*": 73, "a*": 0, "b*": 3, "C*": 3}, "sunlight_absorbed_by_an_opaque_piece_percent": 49, "daylight_through_a_10_nm_film_percent": 29, "width_of_hyperbolic_range_eV": 0.0, "absorption_of_a_small_sphere_in_water_um2_per_um3": {"400 to 700 nm": 14, "700 to 1350 nm": 5.7}, "mean_interband_ε2_from_800_to_2500_nm": 35}, "ground_state": {"method": "r²SCAN", "program": "dft", "energy_above_hull_meV_per_atom": 126, "magnetic_order": "none"}, "notes_on_the_results": {"notes": ["The free electrons' plasma energy is 2.89 eV (3.0 across c and 2.6 along c). The plasmon is given for light polarised across c, where the crystal conducts best. That polarisation's ε₁ first rises through zero at 0.36 eV, but with an ε₂ of 52 that is too damped to count as a plasmon. The lowest zero that is sharp, or has little loss, is the plasmon at 20.31 eV.", "Up to 8 eV, the mean ε₂ of the transitions between bands has local peaks of 54 at 0.6 eV and 8.6 at 6.9 eV. For light polarised across c, the ε₂ of the transitions between bands is already over 1 at 0.3 eV, the lowest energy that is looked at, so no onset is given. A clear window, in which it stays under 1 just above the plasmon, is looked for only where the plasmon lies under 5 eV.", "At 633 nm, depending on the polarisation, it reflects 45% across c and 49% along c, a contrast of 5 points by the unrounded values.", "The absorption of a small sphere of it in water has no strong, clear peak between 0.5 and 5 eV, but rises to 42 μm² per μm³ by 5 eV. The sphere's plasmon needs ε₁ near −3.5 and a small ε₂.", "From 4.66 eV to 5.00 eV, ε₁ is negative for one polarisation and positive for another, and that is the widest of several such stretches. But to count as hyperbolic it has to be larger in size than ε₂ in both, and no such range is 0.05 eV wide. Within that stretch it comes nearest at 4.88 eV, where ε is −1.3 + 13i across c and 0.63 + 13i along c.", "The remaining notes are on the crystal's structure and ground state.", "Another structure of this formula, one built by analogy with a form of Ti₂CS, in space group P6_3/mmc, lies 38 meV per atom below the crystal."]}, "run_times": {"this_property": ["r²SCAN single point with independent-particle optics (4 atoms, 1,323 k-points, 53 bands, k·p interpolation between the k-points): 56 s on 4 vCPUs (Intel Xeon)."]}}